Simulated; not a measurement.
{"formula": "ZnWO3F2", "space_group": "Cmcm", "property": "Bader charges", "method": {"name": "r²SCAN, with Bader's analysis of the density", "program": "our DFT code", "known_error": "In our tests on over 100 crystals, our DFT code's and VASP's mean charges of an element differed by 0.01 e in the median, and by about 0.3 e at most, in perchlorates, where our DFT code's match a calculation with all the electrons."}, "notes": ["Sites are numbered by element in the order of the structure's list, and are given only where an element's atoms differ by 0.05 e or more.", "A Bader charge is not an oxidation state: in a salt it's usually smaller, and in an alloy it also counts how the atoms share the space.", "Our own script averages the atoms' charges, and gives any maximum of the density on a bond between two like atoms of a non-metal or metalloid to those atoms.", "The values leave out spin–orbit coupling.", "The remaining notes are on the crystal's structure and ground state.", "In a wide-gap oxide of Ti, V, Nb, Ta, Mo or W, the gap in r²SCAN is typically 0 to 15% below the measured edge of absorption, by our tests."], "structure": {"cell": {"a": 3.655, "b": 10.042, "c": 9.627}, "sites": [["Zn", "4a", 0, 0, 0], ["W", "4c", 0, 0.2686, 0.25], ["O", "4c", 0, 0.8136, 0.25], ["O", "8f", 0, 0.157, 0.11], ["F", "8f", 0, 0.4296, 0.1095]], "relaxed_in": "r²SCAN", "starting_structure": "a calculated one from the Open Quantum Materials Database"}, "values": {"mean_charges_e": {"Zn": 1.52, "W": 3.2, "O": -1.06, "F": -0.77}, "charges_of_unlike_sites_e": {"O1": -1.14, "O2": -1.02}, "mean_basin_volumes_Å3": {"Zn": 9.3, "W": 8.9, "O": 14.8, "F": 12.8}}, "ground_state": {"method": "r²SCAN", "program": "our DFT code", "energy_above_hull_meV_per_atom": 14, "magnetic_order": "none"}, "notes_on_the_results": {"notes": ["The remaining notes are on the crystal's structure and ground state.", "The crystal's relaxation began in space group P2_1/m with 14 atoms in the primitive cell, and ended within 0.03 Å of the higher symmetry of space group Cmcm."]}, "run_times": {"this_property": ["Our DFT code, r²SCAN single point with Bader charges (14 atoms, 234 k-points): 22 s on 4 vCPUs (AMD EPYC)."]}}